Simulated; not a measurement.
{"formula": "Sr2MgPt", "space_group": "Cmcm", "property": "Bader charges", "method": {"name": "r²SCAN, with Bader's analysis of the density", "program": "our DFT code", "known_error": "In our tests on over 100 crystals, our DFT code's and VASP's mean charges of an element differed by 0.01 e in the median, and by about 0.3 e at most, in perchlorates, where our DFT code's match a calculation with all the electrons."}, "notes": ["A Bader charge is not an oxidation state: in a salt it's usually smaller, and in an alloy it also counts how the atoms share the space.", "Our own script averages the atoms' charges, and gives any maximum of the density on a bond between two like atoms of a non-metal or metalloid to those atoms.", "Electrons between the atoms, as in an electride, count as an atom's unless the density has a maximum there.", "The values leave out spin–orbit coupling."], "values": {"mean_charges_e": {"Sr": 1.2, "Mg": 0.33, "Pt": -2.72}, "mean_basin_volumes_Å3": {"Sr": 23.9, "Mg": 29.7, "Pt": 48.2}}, "structure": {"cell": {"a": 4.097, "b": 12.965, "c": 9.458}, "sites": [["Sr", "8f", 0, 0.139, 0.0654], ["Mg", "4c", 0, 0.4009, 0.25], ["Pt", "4c", 0, 0.772, 0.25]], "relaxed_in": "r²SCAN", "starting_structure": "a calculated one from the Open Quantum Materials Database"}, "ground_state": {"method": "r²SCAN", "program": "our DFT code", "energy_above_hull_meV_per_atom": 92, "magnetic_order": "none"}, "run_times": {"this_property": ["Our DFT code, r²SCAN single point with Bader charges (8 atoms, 400 k-points): 36 s on 4 vCPUs (Intel Xeon)."]}}